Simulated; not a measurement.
{"formula": "Sn3O4", "space_group": "P4_2/mbc", "property": "phonon spectrum", "method": {"name": "harmonic phonons by finite displacements in r²SCAN", "program": "The DFT code for the forces and phonopy 4.13 for the interpolation, with our own scripts for the force constants and sums", "known_error": "In our tests of r²SCAN on insulators without moments, the highest optical frequency at Γ, without any longitudinal shift, was typically 1.3% from the measured one (91 crystals) and the entropy at 298 K 1.2% (62), with nine in ten within about 6 and 4%, but one soft polar mode was 30% too low."}, "notes": ["The force constants are from frozen waves at 6 distinct wavevectors, on a superlattice that is at least 12 Å across.", "The LO–TO splitting is from Born charges and ε∞ found by perturbation theory with r²SCAN.", "The sums over the modes are given whether or not the crystal survives to each temperature, and leave out anharmonicity and thermal expansion.", "An instability between the calculated wavevectors could be missed, as could a weak one to a uniform strain.", "The Debye temperature is that of a Debye spectrum with the same mean frequency, and can lie far from the usual one, which rests on the sound waves.", "The dispersion's lines are in the reciprocal axes of the conventional cell, and run from Γ up to the wave that doubles the primitive cell. A point with * is interpolated, which is least sure for the lowest branches, and can make a real mode imaginary. At ζ = 0 the longitudinal modes have their shift for that direction.", "The values leave out spin–orbit coupling.", "The remaining notes are on the crystal's structure and ground state.", "The gap in r²SCAN is typically 20 to 30% too narrow, by our tests."], "values": {"has_imaginary_modes": false, "highest_frequency_cm-1": 621, "optical_frequencies_at_gamma_cm-1": [53, 53, 59, 74, 82, 82, 90, 90, 90, 99, 99, 104, 106, 108, 112, 114, 123, 125, 125, 136, 136, 158, 158, 162, 162, 169, 173, 179, 180, 180, 187, 202, 202, 213, 215, 215, 223, 264, 265, 265, 289, 310, 316, 316, 319, 333, 348, 348, 349, 397, 397, 406, 420, 420, 421, 431, 442, 445, 445, 456, 471, 471, 481, 489, 500, 500, 503, 523, 523, 525, 543, 546, 546, 552, 552, 563, 575, 585, 611, 616, 621], "frequencies_at_zone_boundary_cm-1": {"M": [18, 18, 36, 36, 56, 56, 67, 67, 81, 81, 103, 103, 104, 104, 104, 104, 109, 109, 117, 117, 119, 119, 134, 134, 160, 160, 164, 164, 171, 171, 179, 179, 182, 182, 210, 210, 216, 216, 217, 217, 267, 267, 301, 301, 306, 306, 315, 315, 325, 325, 358, 358, 397, 397, 421, 421, 423, 423, 424, 424, 447, 447, 485, 485, 496, 496, 500, 500, 500, 500, 510, 510, 524, 524, 561, 561, 572, 572, 580, 580, 604, 604, 618, 618], "X": [37, 37, 48, 48, 57, 57, 61, 61, 77, 77, 96, 96, 102, 102, 107, 107, 109, 109, 118, 118, 124, 124, 129, 129, 157, 157, 165, 165, 178, 178, 178, 178, 184, 184, 210, 210, 214, 214, 216, 216, 261, 261, 291, 291, 308, 308, 323, 323, 332, 332, 364, 364, 397, 397, 421, 421, 422, 422, 425, 425, 448, 448, 471, 471, 485, 485, 505, 505, 516, 516, 519, 519, 528, 528, 547, 547, 559, 559, 581, 581, 608, 608, 619, 619], "Z": [44, 44, 54, 54, 78, 78, 81, 81, 82, 82, 89, 89, 89, 89, 103, 103, 105, 105, 107, 107, 147, 147, 150, 150, 165, 165, 166, 166, 186, 186, 191, 191, 201, 201, 202, 202, 224, 224, 241, 241, 244, 244, 252, 252, 276, 276, 313, 313, 333, 333, 342, 342, 429, 429, 430, 430, 433, 433, 438, 438, 457, 457, 463, 463, 474, 474, 509, 509, 519, 519, 532, 532, 532, 532, 550, 550, 571, 571, 578, 578, 602, 602, 604, 604], "R": [51, 51, 55, 55, 67, 67, 78, 78, 82, 82, 90, 90, 91, 91, 94, 94, 115, 115, 117, 117, 149, 149, 154, 154, 160, 160, 161, 161, 185, 185, 187, 187, 202, 202, 205, 205, 225, 225, 235, 235, 248, 248, 250, 250, 299, 299, 306, 306, 323, 323, 338, 338, 418, 418, 421, 421, 444, 444, 450, 450, 454, 454, 460, 460, 494, 494, 502, 502, 516, 516, 517, 517, 542, 542, 549, 549, 570, 570, 579, 579, 602, 602, 603, 603], "A": [59, 59, 59, 59, 69, 69, 69, 69, 77, 77, 77, 77, 108, 108, 108, 108, 111, 111, 111, 111, 152, 152, 152, 152, 156, 156, 156, 156, 188, 188, 188, 188, 203, 203, 203, 203, 238, 238, 238, 238, 246, 246, 246, 246, 307, 307, 307, 307, 319, 319, 319, 319, 429, 429, 429, 429, 437, 437, 437, 437, 461, 461, 461, 461, 490, 490, 490, 490, 516, 516, 516, 516, 558, 558, 558, 558, 568, 568, 568, 568, 602, 602, 602, 602]}, "dispersion_cm-1": {"(ζ, 0, 0)": {"ζ = 0": [0, 0, 0, 53, 53, 59, 74, 82, 82, 90, 90, 95, 99, 99, 104, 106, 108, 112, 114, 123, 125, 127, 136, 136, 158, 158, 162, 162, 169, 173, 179, 180, 180, 187, 202, 213, 215, 215, 222, 223, 264, 265, 266, 289, 310, 316, 319, 329, 333, 348, 349, 377, 397, 397, 406, 420, 421, 423, 431, 442, 445, 445, 456, 471, 481, 489, 500, 500, 503, 523, 523, 525, 527, 543, 546, 552, 552, 563, 575, 585, 603, 611, 616, 621], "ζ = 1/4*": [19, 25, 33, 50, 55, 58, 66, 77, 79, 81, 94, 99, 100, 102, 104, 106, 107, 111, 113, 122, 127, 128, 130, 130, 157, 158, 163, 164, 172, 174, 180, 180, 182, 186, 204, 214, 215, 215, 218, 221, 262, 264, 273, 296, 308, 313, 315, 330, 332, 339, 356, 373, 397, 397, 410, 421, 422, 422, 429, 434, 446, 447, 462, 472, 482, 488, 502, 503, 509, 520, 521, 522, 522, 541, 547, 549, 554, 562, 577, 584, 605, 611, 617, 620], "ζ = 1/2": [37, 37, 48, 48, 57, 57, 61, 61, 77, 77, 96, 96, 102, 102, 107, 107, 109, 109, 118, 118, 124, 124, 129, 129, 157, 157, 165, 165, 178, 178, 178, 178, 184, 184, 210, 210, 214, 214, 216, 216, 261, 261, 291, 291, 308, 308, 323, 323, 332, 332, 364, 364, 397, 397, 421, 421, 422, 422, 425, 425, 448, 448, 471, 471, 485, 485, 505, 505, 516, 516, 519, 519, 528, 528, 547, 547, 559, 559, 581, 581, 608, 608, 619, 619]}, "(ζ, ζ, 0)": {"ζ = 0": [0, 0, 0, 53, 53, 59, 74, 82, 82, 90, 90, 95, 99, 99, 104, 106, 108, 112, 114, 123, 125, 127, 136, 136, 158, 158, 162, 162, 169, 173, 179, 180, 180, 187, 202, 213, 215, 215, 222, 223, 264, 265, 266, 289, 310, 316, 319, 329, 333, 348, 349, 377, 397, 397, 406, 420, 421, 423, 431, 442, 445, 445, 456, 471, 481, 489, 500, 500, 503, 523, 523, 525, 527, 543, 546, 552, 552, 563, 575, 585, 603, 611, 616, 621], "ζ = 1/4*": [5, 25, 46, 55, 56, 57, 57, 68, 76, 86, 99, 99, 103, 103, 104, 107, 108, 109, 112, 121, 122, 124, 128, 136, 154, 161, 162, 165, 171, 175, 180, 181, 182, 185, 206, 214, 215, 215, 215, 219, 262, 264, 279, 299, 312, 313, 316, 318, 331, 335, 356, 368, 397, 397, 413, 421, 421, 423, 427, 431, 446, 448, 469, 479, 483, 487, 500, 506, 510, 511, 518, 523, 525, 526, 554, 555, 558, 570, 578, 583, 602, 609, 617, 620], "ζ = 1/2": [18, 18, 36, 36, 56, 56, 67, 67, 81, 81, 103, 103, 104, 104, 104, 104, 109, 109, 117, 117, 119, 119, 134, 134, 160, 160, 164, 164, 171, 171, 179, 179, 182, 182, 210, 210, 216, 216, 217, 217, 267, 267, 301, 301, 306, 306, 315, 315, 325, 325, 358, 358, 397, 397, 421, 421, 423, 423, 424, 424, 447, 447, 485, 485, 496, 496, 500, 500, 500, 500, 510, 510, 524, 524, 561, 561, 572, 572, 580, 580, 604, 604, 618, 618]}, "(0, 0, ζ)": {"ζ = 0": [0, 0, 0, 53, 53, 59, 74, 82, 82, 90, 90, 90, 99, 99, 104, 107, 108, 112, 114, 123, 125, 125, 136, 136, 158, 158, 162, 162, 169, 173, 179, 180, 180, 195, 202, 202, 213, 215, 215, 223, 264, 265, 265, 289, 310, 316, 316, 319, 333, 348, 348, 349, 397, 397, 406, 420, 420, 421, 442, 445, 445, 456, 471, 471, 475, 489, 500, 500, 503, 523, 523, 525, 543, 546, 546, 552, 552, 563, 575, 585, 594, 611, 616, 621], "ζ = 1/4*": [25, 25, 56, 56, 60, 75, 76, 79, 79, 86, 86, 91, 97, 97, 105, 107, 108, 111, 111, 111, 131, 147, 147, 147, 157, 160, 161, 161, 164, 167, 191, 191, 196, 203, 203, 207, 214, 214, 217, 217, 257, 257, 267, 283, 294, 297, 314, 314, 335, 340, 340, 348, 412, 415, 415, 424, 424, 435, 438, 440, 449, 449, 466, 475, 475, 497, 501, 503, 503, 519, 519, 541, 541, 550, 550, 551, 551, 554, 587, 587, 590, 601, 612, 616], "ζ = 1/2": [44, 44, 54, 54, 78, 78, 81, 81, 82, 82, 89, 89, 89, 89, 103, 103, 105, 105, 107, 107, 147, 147, 150, 150, 165, 165, 166, 166, 186, 186, 191, 191, 201, 201, 202, 202, 224, 224, 241, 241, 244, 244, 252, 252, 276, 276, 313, 313, 333, 333, 342, 342, 429, 429, 430, 430, 433, 433, 438, 438, 457, 457, 463, 463, 474, 474, 509, 509, 519, 519, 532, 532, 532, 532, 550, 550, 571, 571, 578, 578, 602, 602, 604, 604]}}, "density_of_states": {"bin_width_cm-1": 40, "percent_of_modes": [1, 9, 13, 7, 8, 8, 4, 6, 5, 1, 8, 6, 8, 6, 6, 3]}, "mean_frequency_cm-1": 299, "mean_frequency_by_element_cm-1": {"Sn": 155, "O": 406}, "debye_temperature_of_the_mean_frequency_K": 573, "widest_gap_cm-1": 20, "branch_groups": [{"branches": 52, "range_cm-1": [0, 377], "kinetic_energy_percent": {"Sn": 66, "O": 34}}, {"branches": 32, "range_cm-1": [397, 621], "kinetic_energy_percent": {"O": 95}}], "zero_point_energy_meV_per_atom": 55.5, "vibrational_free_energy_meV_per_atom": {"50 K": 55, "100 K": 52, "200 K": 39, "298 K": 18, "600 K": -85, "1000 K": -279}, "vibrational_entropy_J_per_K_mol_atoms": {"50 K": 2.7, "100 K": 7.8, "200 K": 17.1, "298 K": 24.6, "600 K": 40.1, "1000 K": 52.4}, "isochoric_heat_capacity_J_per_K_mol_atoms": {"50 K": 4.8, "100 K": 10.1, "200 K": 16.9, "298 K": 20.3, "600 K": 23.6, "1000 K": 24.4}, "isochoric_specific_heat_at_298_K_J_per_g_K": 0.339, "mean_on_site_force_constant_N_per_m": {"Sn": 246, "O": 176}, "rms_displacement_along_one_axis_at_298_K_Å": {"Sn": 0.1, "O": 0.109}, "rms_displacement_along_one_axis_at_0_K_Å": {"Sn": 0.037, "O": 0.059}, "rms_displacement_by_axis_at_298_K_Å": {"Sn": {"c": 0.091, "perpendicular to c": 0.104}, "O": {"c": 0.087, "perpendicular to c": 0.119}}}, "measured": ["Measured on Sn3O4 (monoclinic, P21/c): highest zone-centre phonon 700 cm⁻¹ (film, 295 K, Raman)."], "structure": {"cell": {"a": 8.678, "c": 6.222}, "sites": [["Sn", "4d", 0, 0.5, 0.25], ["Sn", "8h", 0.1482, 0.1657, 0], ["O", "8g", 0.3314, 0.8314, 0.25], ["O", "8h", 0.1002, 0.6246, 0]], "relaxed_in": "r²SCAN", "starting_structure": "a guess, made by putting other elements into another crystal's structure, and relaxing or resizing it with learned potentials"}, "ground_state": {"method": "r²SCAN", "program": "dft", "energy_above_hull_meV_per_atom": 38, "magnetic_order": "none"}, "notes_on_the_results": {"notes": ["The optical frequencies at Γ are without the shift of the longitudinal modes, which takes none above the highest.", "The zone's boundary is listed only where a wave doubles the cell. The softest mode there has 86% of its kinetic energy on Sn and 14% on O, and moves the atoms mostly perpendicular to c. Sn moves furthest."]}, "run_times": {"this_property": ["r²SCAN single point (28 atoms, 64 k-points): 22 s on 4 vCPUs (AMD EPYC).", "r²SCAN single point, 57 runs: from 22 s (28 atoms, 64 k-points) to 76 s (56 atoms, 32 k-points) on 16 vCPUs (AMD EPYC), summing to 48 min.", "r²SCAN DFPT permittivity and Born charges with their ground state (28 atoms, 45 k-points, further k-points of its own for the field's response): 41 s on 16 vCPUs (AMD EPYC).", "phonopy, phonon spectrum and thermal properties from given force constants (28 atoms): 11 s on 4 vCPUs (Intel Xeon).", "phonopy, phonon density of states from given force constants (28 atoms): 2 s on 4 vCPUs (Intel Xeon).", "phonopy, phonon dispersion from given force constants (28 atoms): 3 s on 4 vCPUs (Intel Xeon).", "Together these used 13 vCPU-hours."]}}